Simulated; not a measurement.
{"formula": "K2NaCaBr5", "space_group": "Cmc2_1", "property": "Bader charges", "method": {"name": "r²SCAN+rVV10, with Bader's analysis of the density", "program": "our DFT code", "known_error": "In our tests on over 100 crystals, our DFT code's and VASP's mean charges of an element differed by 0.01 e in the median, and by about 0.3 e at most, in perchlorates, where our DFT code's match a calculation with all the electrons."}, "notes": ["A Bader charge is not an oxidation state: in a salt it's usually smaller, and in an alloy it also counts how the atoms share the space.", "Our own script averages the atoms' charges, and gives any maximum of the density on a bond between two like atoms of a non-metal or metalloid to those atoms.", "The remaining notes are on the crystal's structure and ground state.", "The gap of a halide in r²SCAN+rVV10 is typically 25 to 35% too narrow, by our tests."], "values": {"mean_charges_e": {"K": 0.85, "Na": 0.86, "Ca": 1.57, "Br": -0.83}, "mean_basin_volumes_Å3": {"K": 22.1, "Na": 9.9, "Ca": 13.9, "Br": 43.4}}, "structure": {"cell": {"a": 4.36, "b": 18.463, "c": 14.3}, "sites": [["K", "4a", 0, 0.0927, 0], ["K", "4a", 0, 0.1331, 0.369], ["Na", "4a", 0, 0.4643, 0.2146], ["Ca", "4a", 0, 0.2197, 0.646], ["Br", "4a", 0, 0.0692, 0.6042], ["Br", "4a", 0, 0.2685, 1.0071], ["Br", "4a", 0, 0.3026, 0.2787], ["Br", "4a", 0, 0.3732, 0.674], ["Br", "4a", 0, 0.4956, 0.8974]], "relaxed_in": "r²SCAN+rVV10", "starting_structure": "a calculated one from the Alexandria database"}, "ground_state": {"method": "r²SCAN+rVV10", "program": "our DFT code", "energy_above_hull_meV_per_atom": 33, "magnetic_order": "none"}, "run_times": {"this_property": ["Our DFT code, r²SCAN+rVV10 single point with Bader charges (18 atoms, 80 k-points): 36 s on 16 vCPUs (Intel Xeon)."]}}